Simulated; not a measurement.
{"formula": "C2H7NO3S", "space_group": "P2_1/c", "property": "band gap", "method": {"name": "HSE06, without phonons or spin–orbit coupling, but for the values that name the coupling", "program": "dft", "known_error": "In our tests on crystals of molecules or rare-gas atoms, HSE06's gap was 2 to 4.6 eV narrower than our G₀W₀'s and 3.8 narrower than one measured band gap, though 0.3 above one edge of absorption."}, "notes": ["HSE06's band edges were sought on its k-mesh, at points where the ground state's bands lie at or near their edges, and where its own levels pointed to a narrower gap. So a place that symmetry doesn't fix is usually taken from those bands, and is only rough.", "Coordinates of k are in the reciprocal axes of the conventional cell."], "values": {"band_gap_eV": 7.83, "gap_type": "indirect", "valence_top_at": "near k = (0.27, 0, 0.25)", "conduction_bottom_at": "Γ", "least_direct_gap_eV": 7.87, "least_direct_gap_at": "Γ", "band_gap_with_spin_orbit_eV": 7.83}, "structure": {"cell": {"a": 5.285, "b": 11.626, "c": 7.438, "beta": 93.74}, "sites": [["C", "4e", 0.1628, 0.0541, 0.3103], ["C", "4e", 0.2959, 0.5614, 0.8246], ["H", "4e", 0.0391, 0.5455, 0.2299], ["H", "4e", 0.0372, 0.6417, 0.6425], ["H", "4e", 0.1838, 0.101, 0.4377], ["H", "4e", 0.2399, 0.6083, 0.9426], ["H", "4e", 0.3071, 0.7162, 0.6912], ["H", "4e", 0.3042, 0.6017, 0.5526], ["H", "4e", 0.5015, 0.5516, 0.8342], ["O", "4e", 0.1504, 0.2477, 0.6441], ["O", "4e", 0.2697, 0.0827, 0.9762], ["O", "4e", 0.4365, 0.6596, 0.2903], ["N", "4e", 0.2309, 0.6352, 0.6656], ["S", "4e", 0.2946, 0.1455, 0.1477]], "relaxed_in": "r²SCAN+rVV10", "starting_structure": "a measured one from the Crystallography Open Database"}, "ground_state": {"method": "r²SCAN+rVV10", "program": "dft", "energy_above_hull_meV_per_atom": 105, "band_gap_eV": 6.56, "magnetic_order": "none"}, "notes_on_the_results": {"notes": ["Spin–orbit coupling doesn't change the gap in r²SCAN on this structure, and so is taken not to change HSE06's.", "The remaining notes are on the crystal's structure and ground state.", "Its volume ends 6% smaller and its cell's c ends 6% shorter than in the measured structure from which it began. The calculation leaves out thermal and zero-point expansion."]}, "run_times": {"this_property": ["HSE06 single point with band energies (56 atoms, 12 k-points, bands at 5 k-points): 20 s on 16 vCPUs (AMD EPYC).", "r²SCAN single point, 2 runs (56 atoms): 9 s (24 k-points) and 14 s (84 k-points) on 16 vCPUs (AMD EPYC).", "r²SCAN single point with band energies, 2 runs (56 atoms, 24 k-points): 11 s (bands at 15 k-points) and 18 s (bands at 79 k-points) on 16 vCPUs (AMD EPYC).", "r²SCAN+SOC single point with band energies (56 atoms, 24 k-points, with a search for the band edges over many further k-points): 26 s on 16 vCPUs (AMD EPYC).", "Together these used 26 vCPU-minutes.", "Of these, the runs added for a study of the band edges with spin–orbit coupling (methods run: r²SCAN, r²SCAN+SOC) used 21 vCPU-minutes.", "A calculation may also rest on runs that weren't added for it."]}}